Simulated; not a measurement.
{"formula": "Fr4FeSbCl12", "space_group": "P4/mmm", "property": "effective masses", "method": {"name": "r²SCAN+U+rVV10 without spin–orbit coupling or phonons, as the bare bands' conductivity masses, averaged over each edge's carriers at 300 K", "program": "The DFT code and BoltzTraP2 26.3.1"}, "notes": ["A carrier's mass is the harmonic mean over directions.", "The distance to the next band is the least at one k-point, among the states within 0.1 eV of the edge.", "The moments are held in their order, which a real crystal may have lost at 300 K. Another order, even of nearly the same energy, can halve or double a heavy mass.", "Values are capped at 50 mₑ. A heavier mass is only rough, and the interpolation's noise can make it far too light.", "The calculated cell is nearly 8 copies of a smaller one. That folds the bands, so the next band can be the same one, brought from another wavevector.", "These masses can depend strongly on the U, and with the same U two codes differed by a quarter in one of our tests. Real carriers in such a crystal may hop as small polarons, which are left out.", "The remaining notes are on the crystal's structure and ground state.", "Nearly all the compounds of Fr from which the hull is built are copies of like elements' compounds, so a missing competing phase is likelier than usual.", "In our tests on five chlorides and bromides, the gap in r²SCAN with a U was up to 1.5 eV too narrow.", "r²SCAN+U+rVV10 can choose the wrong magnetic order, or give one to a crystal that really has none."], "caution": "Some of these results are doubtful; see the notes after them.", "structure": {"cell": {"a": 7.353, "c": 10.319}, "sites": [["Fr", "4i", 0, 0.5, 0.2294], ["Fe", "1a", 0, 0, 0], ["Sb", "1d", 0.5, 0.5, 0.5], ["Cl", "2g", 0, 0, 0.2352], ["Cl", "2h", 0.5, 0.5, 0.2679], ["Cl", "4j", 0.2321, 0.2321, 0], ["Cl", "4k", 0.2693, 0.2693, 0.5]], "relaxed_in": "r²SCAN+U+rVV10 (U = 2.5 eV on Fe)", "starting_structure": "a guess, made by putting other elements into another crystal's structure, with its cell estimated from like compounds, by learned potentials and a fit to DFT's volumes"}, "values": {"electron_mass_mₑ": 1.9, "electron_masses_by_direction_mₑ": {"in the ab plane": 1.5, "along c": 4.3}, "electron_density_of_states_mass_mₑ": 1.6, "effective_density_of_conduction_states_at_300_K_per_cm3": 5.3e+19, "distance_to_the_next_conduction_band_of_its_spin_eV": 0.22, "hole_mass_mₑ": 3.5, "hole_masses_by_direction_mₑ": {"in the ab plane": 2.4, "along c": "over 50"}, "hole_density_of_states_mass_mₑ": 4.1, "effective_density_of_valence_states_at_300_K_per_cm3": 2.1e+20, "distance_to_the_next_valence_band_of_its_spin_eV": 0.01}, "ground_state": {"method": "r²SCAN+U+rVV10", "program": "dft", "energy_above_hull_meV_per_atom": 0, "magnetic_order": "antiferromagnetic"}, "notes_on_the_results": {"notes": ["Holes: 2.36 mₑ in the ab plane and 110 along c, with a harmonic mean of 3.51. Their density-of-states mass, with all bands and valleys, is 4.11 mₑ. At the edge's own wavevector, the next band of its spin lies 0.17 eV lower. Among the states within 0.1 eV of the edge, that vertical distance falls to about 0.01 eV.", "The gap of these bands, 1.00 eV, is well under HSE06's, 1.80, but HSE06 can overstate the gaps of such compounds, so either may be the nearer."], "on_the_method": {"known_error": "We have no test on magnets or on bands as narrow as its holes', whose masses depend strongly on the functional and the U, and whose real carriers often hop as small polarons."}}, "run_times": {"this_property": ["r²SCAN+U+rVV10 single point with band energies, 6 runs (36 atoms, 36 k-points, spin-polarised): from 77 s (bands at 1 k-point) to 17 min (bands at 320 k-points) on 16 vCPUs (Intel Xeon), summing to 44 min.", "BoltzTraP2, band interpolation and Boltzmann transport (36 atoms, 26 bands, 130 irreducible k-points): 3 s on 4 vCPUs (AMD EPYC).", "Together these used 12 vCPU-hours."]}}